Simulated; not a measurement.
{"formula": "Ag3Au4Ga4", "space_group": "P-1", "property": "Bader charges", "method": {"name": "r²SCAN, with Bader's analysis of the density", "program": "our DFT code", "known_error": "In our tests on over 100 crystals, our DFT code's and VASP's mean charges of an element differed by 0.01 e in the median, and by about 0.3 e at most, in perchlorates, where our DFT code's match a calculation with all the electrons."}, "notes": ["Sites are numbered by element in the order of the structure's list, and are given only where an element's atoms differ by 0.05 e or more.", "A Bader charge is not an oxidation state: in a salt it's usually smaller, and in an alloy it also counts how the atoms share the space.", "Our own script averages the atoms' charges, and gives any maximum of the density on a bond between two like atoms of a non-metal or metalloid to those atoms.", "Electrons between the atoms, as in an electride, count as an atom's unless the density has a maximum there.", "The values leave out spin–orbit coupling.", "The remaining notes are on the crystal's structure and ground state.", "The crystal's structure is within 0.1 Å of space group Immm."], "values": {"mean_charges_e": {"Ag": 0.16, "Au": -0.56, "Ga": 0.44}, "charges_of_unlike_sites_e": {"Au1": -0.67, "Au2": -0.45}, "mean_basin_volumes_Å3": {"Ag": 16.9, "Au": 20.5, "Ga": 14.4}}, "structure": {"cell": {"a": 2.998, "b": 4.554, "c": 14.209, "alpha": 99.04, "beta": 96.26, "gamma": 90.21}, "sites": [["Ag", "1a", 0, 0, 0], ["Ag", "2i", 0.1407, 0.6418, 0.2805], ["Au", "2i", 0.3164, 0.8142, 0.6308], ["Au", "2i", 0.4508, 0.4509, 0.9006], ["Ga", "2i", 0.269, 0.2678, 0.5362], ["Ga", "2i", 0.4058, 0.9093, 0.8167]], "relaxed_in": "r²SCAN", "starting_structure": "a calculated one from the Alexandria database"}, "ground_state": {"method": "r²SCAN", "program": "our DFT code", "energy_above_hull_meV_per_atom": 79, "magnetic_order": "none"}, "run_times": {"this_property": ["Our DFT code, r²SCAN single point with Bader charges (11 atoms, 486 k-points): 17 s on 16 vCPUs (AMD EPYC)."]}}